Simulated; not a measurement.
{"formula": "Mn2VS6", "space_group": "C2/m", "property": "one free layer's structure and bands, and the energy to peel it off the crystal", "method": {"name": "r²SCAN+rVV10", "program": "dft", "known_error": "Layers with moments or a Hubbard U are all but untested against measurement, and in our tests of r²SCAN+rVV10 on others its exfoliation energies lay within the wide scatter of measurements for three crystals and 35% under the one measurement for a fourth, and of gapless layers only graphene has been compared, whose work function it put 0.3 eV too low."}, "notes": ["The layer's values leave out spin–orbit coupling.", "The free layer keeps the order of spins that it has within the crystal, though the crystal as a whole is antiferromagnetic, and no other was tried.", "r²SCAN can give a metal moments that the real one lacks, so the layer's may be false, and so may the bands that it has with them.", "The shortest contact between the crystal's layers is S–S.", "The layer was relaxed with about 14 Å of vacuum between its images, keeping its symmetry, and wasn't tested for distortions or unstable vibrations. Its cell is converged to about 0.3% by its stress, with any steps made between relaxations in fixed cells.", "The space group and the ground state are the bulk crystal's, as are the sizes of the errors in the later notes, though their warnings about the method hold for the layer too.", "The remaining notes are on the crystal's structure and ground state.", "Without a U, r²SCAN+rVV10 can turn an insulating sulfide or selenide with moments into a metal, as r²SCAN did GaV₄S₈ in our tests, though most such metals had no gap in HSE06 either.", "r²SCAN+rVV10 can give a metal moments that are too large, or that the real one lacks, and can choose the wrong order."], "caution": "Some of these results are doubtful; see the notes after them.", "values": {"exfoliation_energy_meV_per_Å2": 20.4, "exfoliation_energy_meV_per_atom": 63, "exfoliation_energy_from_a_better_stacking_meV_per_Å2": 21.1, "layer_band_gap_eV": 0.0, "layer_states_at_fermi_level_per_eV_per_atom": 0.43, "layer_work_function_eV": 6.01, "layer_magnetic_order": "ferrimagnetic", "layer_net_moment_μB_per_formula_unit": 4.64, "layer_thickness_between_outermost_nuclei_Å": 2.82, "layer_strain_when_freed_percent": 0.0, "layer_spacing_in_the_crystal_Å": 5.87, "shortest_contact_between_layers_Å": 3.57}, "structure": {"free_layer": {"layer_group_in_its_standard_setting": "c2/m11", "cell": {"a": 3.283, "b": 8.643, "gamma": 100.95}, "columns": ["element", "x", "y", "height_Å", "moment_within_its_sphere_μB"], "atoms": [["Mn", 0.336, 0.6721, -0.019, 2.8], ["Mn", 0.664, 0.3279, 0.019, 2.8], ["V", 0.0, 0.0, 0.0, -1.07], ["S", 0.5564, 0.1127, -1.412, 0.05], ["S", 0.8868, 0.7736, -1.411, 0.0], ["S", 0.2213, 0.4426, -1.305, -0.09], ["S", 0.7787, 0.5574, 1.305, -0.09], ["S", 0.1132, 0.2264, 1.411, 0.0], ["S", 0.4436, 0.8873, 1.412, 0.05]], "relaxed_in": "r²SCAN+rVV10"}, "bulk_crystal": {"cell": {"a": 15.061, "b": 3.283, "c": 6.98, "beta": 108.53}, "sites": [["Mn", "4i", 0.3358, 0, 0.6735], ["V", "2a", 0, 0, 0], ["S", "4i", 0.1663, 0, 0.0937], ["S", "4i", 0.1721, 0, 0.567], ["S", "4i", 0.4976, 0, 0.7542]], "relaxed_in": "r²SCAN+rVV10", "starting_structure": "a calculated one from the Alexandria database"}}, "ground_state": {"method": "r²SCAN+rVV10", "program": "dft", "energy_above_hull_meV_per_atom": 35, "magnetic_order": "antiferromagnetic", "kind_of_order_is_decided_in_this_method": false}, "notes_on_the_results": {"notes": ["By an estimate from runs of rigid layers, the crystal would gain 0.7 meV/Å² by sliding its layers to another stacking.", "The remaining notes are on the crystal's structure and ground state.", "The magnetic order is undecided, since the lowest states are too close to rank with confidence."]}, "run_times": {"this_property": ["r²SCAN+rVV10 single point, 11 runs (spin-polarised): from 22 s (9 atoms, 119 k-points, cell with vacuum) to 3.9 min (18 atoms, 714 k-points) on 16 vCPUs (AMD EPYC), summing to 31 min.", "r²SCAN+rVV10 relaxation in a fixed cell, 4 runs (9 atoms, 119 k-points, spin-polarised, cell with vacuum, 4 steps): 24 to 31 s each on 16 vCPUs (AMD EPYC), summing to 1.8 min.", "r²SCAN+rVV10 single point with band energies, 2 runs (9 atoms, 119 k-points, spin-polarised, cell with vacuum): 24 s (bands at 20 k-points) and 30 s (bands at 157 k-points) on 16 vCPUs (AMD EPYC).", "Together these used 9.0 vCPU-hours."]}}